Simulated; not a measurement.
{"material": "amorphous Hf₆₄Si₃₆ oxide", "nominal_atomic_percent": {"Hf": 21.33, "O": 66.67, "Si": 12.0}, "how_its_cells_were_made": "The learned potential PET-MAD-S 1.6 cooled 6 melts of about 100 atoms (starting temperature 4100 to 4500 K) at 89 to 99 K/ps, with its pressure corrected to DFT's, to 45% of their starting temperature, and then to 300 K in a few ps. VASP, in r²SCAN+rVV10 without spin, then relaxed each glass's atoms and volume at 0 K. Springs kept the hot anions from pairing. So fast a quench leaves more disorder than a real glass has, and the composition may really crystallise or unmix.", "cell": "Number 6 of 6. One cell's values scatter about the glass's.", "atoms_in_the_cell": {"Hf": 22, "O": 68, "Si": 12}, "structure": {"method": "A learned potential's quench, last relaxed in r²SCAN+rVV10 by our DFT code.", "cubic_cell_side_angstrom": 10.919, "positions_angstrom": {"Hf": [[8.47, 3.46, 5.4], [7.34, 7.93, 8.54], [6.24, 0.6, 9.22], [10.34, 3.86, 2.02], [8.53, 7.25, 1.5], [6.57, 9.08, 5.4], [1.91, 7.54, 5.66], [4.65, 8.8, 10.34], [1.39, 7.44, 0.75], [10.01, 6.14, 7.84], [6.3, 5.58, 6.44], [9.72, 6.19, 4.51], [4.73, 3.48, 3.83], [10.03, 9.34, 7.1], [4.83, 7.36, 2.5], [7.03, 10.36, 1.64], [1.99, 1.78, 7.45], [0.83, 0.12, 4.93], [9.65, 1.5, 7.97], [7.15, 3.58, 8.97], [0.99, 4.06, 5.29], [9.59, 9.41, 10.49]], "O": [[8.8, 9.35, 1.79], [9.91, 9.93, 5.16], [3.68, 2.38, 2.52], [0.87, 6.13, 4.6], [3.07, 7.16, 3.77], [2.93, 0.42, 6.31], [7.91, 8.05, 10.63], [6.13, 9.45, 9.12], [10.86, 10.69, 0.55], [10.09, 7.43, 6.16], [2.22, 3.98, 7.04], [7.96, 9.29, 6.96], [6.03, 7.86, 3.94], [4.16, 5.39, 2.48], [5.46, 7.05, 9.55], [5.29, 0.73, 7.48], [4.85, 4.92, 10.91], [1.17, 8.87, 7.42], [5.23, 4.96, 5.0], [6.51, 6.37, 1.59], [0.47, 2.51, 8.65], [0.3, 0.36, 6.92], [10.14, 4.67, 6.42], [5.99, 2.41, 10.0], [3.46, 7.66, 0.74], [7.95, 5.57, 5.14], [3.28, 2.13, 8.92], [0.12, 5.25, 9.32], [3.32, 8.71, 8.91], [9.22, 3.39, 8.98], [5.13, 10.34, 5.24], [3.44, 6.43, 6.52], [1.5, 5.76, 1.97], [6.21, 3.78, 1.98], [6.49, 1.22, 2.13], [9.52, 8.03, 8.69], [2.31, 1.54, 0.41], [0.96, 8.68, 10.03], [7.7, 10.1, 3.84], [1.82, 0.41, 2.65], [7.21, 3.72, 6.87], [2.67, 4.38, 4.16], [9.38, 5.64, 2.39], [1.7, 9.34, 4.87], [1.16, 6.31, 7.29], [5.55, 9.06, 1.38], [1.23, 8.88, 2.01], [6.16, 7.57, 6.77], [7.48, 4.72, 10.71], [1.97, 0.04, 9.08], [7.96, 6.0, 8.05], [9.25, 7.93, 3.57], [10.16, 4.01, 4.13], [4.6, 2.09, 5.23], [7.72, 1.55, 8.35], [1.05, 2.83, 2.51], [10.48, 10.64, 3.12], [3.12, 5.62, 9.08], [9.3, 1.86, 6.09], [7.72, 10.77, 10.77], [7.05, 2.86, 4.07], [5.49, 4.81, 8.3], [4.33, 0.02, 10.37], [1.24, 2.14, 5.4], [10.84, 3.42, 0.19], [9.7, 10.55, 8.8], [10.26, 7.49, 0.57], [8.76, 2.68, 2.0]], "Si": [[7.24, 2.58, 2.47], [6.25, 4.93, 0.81], [2.67, 5.67, 3.14], [2.27, 1.9, 2.0], [1.85, 9.31, 8.82], [4.7, 5.61, 9.46], [0.67, 10.38, 1.92], [10.7, 3.71, 9.58], [4.54, 0.7, 6.06], [9.25, 9.59, 3.63], [2.56, 5.52, 7.55], [3.05, 0.97, 10.01]]}}, "density": {"method": "The volume that VASP's r²SCAN+rVV10 gave after the learned potential's quench.", "known_error": "It was 4% from the measured density (root mean square) in 45 oxide glasses and dense films.", "g_per_cm3": 6.83}, "thermal_conductivity": {"method": "Calculated by the harmonic theory of Allen and Feldman, in r²SCAN+rVV10 without spin, by our plane-wave PAW DFT code. That relaxed the cell's atoms again at its volume, to 0.003 eV/Å, and found its force constants by perturbation theory, at 500 eV and Γ. They were interpolated to 4×4×4 wavevectors, with the long-ranged forces of the Born charges. A mode's diffusivity sums its couplings to the others by the heat flux, and we gave that sum's delta function a Gaussian's standard deviation of 1.2 meV, which is four spacings of the lower half of the modes. The modes have Bose–Einstein statistics, and the structure is frozen at every temperature. Anharmonicity, the long free paths of sound waves, any electrons' heat and a film's interfaces are left out.", "known_error": "It usually reads low, and it failed its check on films. For about 55 bulk oxide glasses at room temperature, it gave a median 0.8 of the measured value, and 0.65 to 1.1 for eight in ten. About a quarter of those were measured as diffusivities, which we multiplied by our own heat capacities. For 19 oxide and nitride films the median was 0.8 too, but that range was 0.5 to 1.6, and it predicted the changes between one laboratory's films no better than assuming none. In–Zn and In–Ga–Zn oxides read 0.45 to 0.75, and no oxide of Hf or Zr could be checked. Other temperatures are nearly unchecked, and the cold values can be much lower still, as Si₃N₄'s was at 100 K.", "at_300_k_w_per_m_k": 0.671, "along_x_y_and_z_at_300_k_w_per_m_k": [0.648, 0.647, 0.72], "by_temperature_w_per_m_k": {"100 K": 0.339, "150 K": 0.463, "200 K": 0.554, "250 K": 0.622, "300 K": 0.671, "400 K": 0.737, "500 K": 0.776, "600 K": 0.801}}, "dielectric_response": {"method": "Perturbation theory in r²SCAN+rVV10 by our DFT code, on a shifted 2×2×2 mesh, with the ions' part from the harmonic modes at Γ. One soft mode can dominate that part in a cell.", "known_error": "These weren't themselves checked against measurements. In 356 oxide cells both constants were a median 2% above those of a method in VASP, whose static constant erred by about 25% against measured oxides. That one was 1.6 to 1.8 times too high for five of nine films with much La or Zr, and only 0.4 to 0.6 of the four highest measured constants, those of Nb₂O₅, SrTa₂O₆, LaLuO₃ and a bismuth borate.", "electronic_dielectric_constant": 3.54, "static_dielectric_constant": 13.9, "mean_born_charges_e": {"Hf": 4.78, "O": -2.18, "Si": 3.56}}, "run_times": ["r²SCAN+rVV10 relaxation, perturbation theory with a field and Allen–Feldman sums in our DFT code (102 atoms): 849 s on 16 vCPUs (AMD EPYC)."]}